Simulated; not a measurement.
{"formula": "Ag5SF4", "space_group": "I4/m", "property": "magnetic ground state among collinear orders", "method": {"name": "r²SCAN", "program": "dft", "known_error": "On oxides and halides that come out as metals without a U in our tests, it told rightly whether a magnet has a net moment or is an antiferromagnet in 25 of 44, and gave moments to 32 of 38 that have no magnetic order. Its competing phases and elements may have used any of our builds. Put on one zero, their energies agreed within 0.13 meV per atom in nine of ten, but about one magnetic run in fifty ended in another state."}, "values": {"magnetic_order": "none", "kind_of_order_is_decided_in_this_method": true, "net_moment_μB_per_formula_unit": 0.0}, "structure": {"cell": {"a": 7.858, "c": 4.92}, "sites": [["Ag", "2a", 0, 0, 0], ["Ag", "8h", 0.2072, 0.3869, 0], ["S", "2b", 0, 0, 0.5], ["F", "8h", 0.073, 0.6804, 0]], "relaxed_in": "r²SCAN", "starting_structure": "a calculated one from the Alexandria database"}, "ground_state": {"method": "r²SCAN", "program": "dft", "energy_above_hull_meV_per_atom": 4}, "notes_on_the_results": {"notes": ["No lower state came from starting with parallel or opposed spins."]}}